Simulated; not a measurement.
{"formula": "Mg3GeN", "space_group": "Pm-3m", "property": "relaxed structure and formation energy", "method": {"name": "r²SCAN", "program": "dft", "known_error": "On compounds other than oxides and halides in our tests, it missed measured formation enthalpies by 0.06 eV per atom and volumes by 1.6% on average. Its competing phases and elements may have used one too. Put on one zero, their energies agreed within 0.13 meV per atom in nine of ten, but about one magnetic run in fifty ended in another state."}, "notes": ["A learned potential took the relaxation's first steps, and DFT finished it. No distortion of lower symmetry was looked for, except any that an order of spins or orbitals brings, so the crystal may be unstable against one.", "The hull is built from a list of measured and predicted phases of these elements, in the same method. Most of those were relaxed by a learned potential and then loosely by DFT, which in a few left the potential's cell as it was.", "The states at the Fermi level are averaged over about 0.1 eV.", "The formation energy is relative to hcp Mg, diamond Ge and N₂ molecules.", "Our list of phases has no other structure of this formula, so none was compared."], "caution": "Some of these results are doubtful; see the notes after them.", "structure": {"cell": {"a": 4.238}, "sites": [["Mg", "3c", 0, 0.5, 0.5], ["Ge", "1a", 0, 0, 0], ["N", "1b", 0.5, 0.5, 0.5]], "relaxed_in": "r²SCAN", "before_relaxation": {"source": "a calculated one from the Open Quantum Materials Database", "space_group": "Pm-3m", "cell": {"a": 4.248}, "sites": [["Mg", "3c", 0, 0.5, 0.5], ["Ge", "1a", 0, 0, 0], ["N", "1b", 0.5, 0.5, 0.5]]}}, "values": {"formation_energy_eV_per_atom": -0.519, "energy_above_hull_meV_per_atom": 100, "cohesive_energy_eV_per_atom": 3.28, "band_gap_eV": 0.0, "states_at_fermi_level_per_eV_per_atom": 0.59, "unenhanced_sommerfeld_coefficient_mJ_per_K2_per_mol_of_atoms": 1.38, "density_g_per_cm3": 3.48, "volume_Å3_per_atom": 15.22, "magnetic_order": "ferromagnetic", "kind_of_order_is_decided_in_this_method": false, "net_moment_μB_per_formula_unit": 0.22, "dimensions_of_bonding": 3, "is_polar": false, "nearest_neighbours_Å": {"Mg–N": 2.12, "Mg–Ge": 3.0}, "neighbours": {"Mg": "2 N at 2.12 Å (180° apart), 8 Mg at 3.00 Å and 4 Ge at 3.00 Å", "Ge": "12 Mg at 3.00 Å [cuboctahedron]", "N": "6 Mg at 2.12 Å [NMg₆ octahedron]"}, "lowest_mixture_of_other_formulas": [{"formula": "Mg3N2", "space_group": "Ia-3", "share_of_atoms": 0.5, "formation_energy_eV_per_atom": -0.922, "structure_is_from": "the Materials Project"}, {"formula": "Mg2Ge", "space_group": "Fm-3m", "share_of_atoms": 0.45, "formation_energy_eV_per_atom": -0.351, "structure_is_from": "the Materials Project"}, {"formula": "Ge", "share_of_atoms": 0.05}], "energy_above_that_mixture_meV_per_atom": 100}, "notes_on_the_results": {"notes": ["The relaxed crystal is itself among the listed phases, one built by analogy with a form of Ca₃GeN.", "The magnetic order is undecided, since the lowest states are too close to rank with confidence. DFT often gives a metal weak moments that the real one lacks, so this one's may not be real."]}, "run_times": {"relaxation_and_ground_state": ["The learned potential PET-MAD, first guess at the structure, which DFT may not use (5 atoms): 12 s on 4 vCPUs (Intel Xeon).", "r²SCAN single point, 13 runs: from 4 s (5 atoms, 9×9×9 k-mesh, light settings) to 25 s (10 atoms, 432 k-points, spin-polarised, light settings) on 4 vCPUs, summing to 2.1 min.", "r²SCAN relaxation (5 atoms, 500 k-points, spin-polarised, 4 steps): 7 s on 4 vCPUs (AMD EPYC 9R45).", "r²SCAN single point with band energies (5 atoms, 1,372 k-points, bands at 118 k-points, spin-polarised): 28 s on 4 vCPUs (Intel Xeon Platinum 8488C).", "Together these used 12 vCPU-minutes."]}}